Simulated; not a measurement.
{"property": "core-level binding energies and their shifts (XPS)", "surface": "hydroxylated monoclinic HfO₂(-111), with 2.3 terminal OH, 2.3 bridging OH and 2.3 H₂O per nm²", "species": "What this step leaves on the surface.", "step": "First ligand exchange, on hydroxylated monoclinic HfO₂(-111), with 2.3 terminal OH, 2.3 bridging OH and 2.3 H₂O per nm²: Zr(NMe₂)₄ binds at O–H and loses NMe₂ as HNMe₂", "equation": "O–H* + Zr(NMe₂)₄ → O–Zr(NMe₂)₃* + HNMe₂", "notation": "A star marks what is bound to the surface. NMe₂ is dimethylamido.", "molecules": ["Zr(NMe₂)₄, tetrakis(dimethylamido)zirconium (TDMAZ)", "HNMe₂, dimethylamine"], "structure_from": "r²SCAN+rVV10 in our DFT code relaxed it, after a search with a learned potential. Nothing here shows that the step occurs, and the product may have lower forms.", "series": ["Core levels after a step on several surfaces: Zr(NMe₂)₄ binds at X–H and loses NMe₂ as HNMe₂, changing the surface", "Core levels after a step on hydroxylated monoclinic HfO₂(-111), with 2.3 terminal OH, 2.3 bridging OH and 2.3 H₂O per nm²: M(NMe₂)₄ binds at O–H and loses NMe₂ as HNMe₂, changing the central atom M", "Core levels after a step on hydroxylated monoclinic HfO₂(-111), with 2.3 terminal OH, 2.3 bridging OH and 2.3 H₂O per nm²: ZrL₄ binds at O–H and loses L as HL, changing the ligand L", "Core levels after a step on hydroxylated monoclinic HfO₂(-111), with 2.3 terminal OH, 2.3 bridging OH and 2.3 H₂O per nm²: a precursor of Zr binds at O–H and loses NMe₂ as HNMe₂, changing the rest of the precursor"], "slab": "The slab was cut from the bulk crystal, with 3 trilayers, of which the lowest is held. Water was partly split on it, at places that were sought with the learned potential PET-MAD and ranked in r²SCAN+rVV10. Its back has the same ending, which is held too. Here its cell has 84 O, 36 Hf, 41 H, Zr, 6 C and 3 N in all, on 1.31 nm², which makes 0.76 of the added species per nm².", "definition": "A binding energy is the energy that takes one electron out of that atom's core shell, with the other electrons relaxed and the nuclei held, as in the main line of an X-ray photoelectron spectrum (XPS). It counts from the clean face's vacuum level, with the substrate's own lines held where they are on the clean face, as spectra are aligned in practice. A measured spectrum counts from the sample's Fermi level, and so lies several eV lower, so it's the distances between the lines here, the substrate's included, that compare with one. A shift is this line less the other, so that a positive one is a higher binding energy. Its initial-state part is the change in the depth of the shell's Kohn–Sham level without a hole, and its final-state part is the rest, which is negative where the hole is better screened. Satellites, multiplets and vibrations are left out.", "method": "Plane-wave PAW DFT in VASP 6.6.1, in r²SCAN, HSE06 and PBEsol, all on that one structure, with a cutoff of 450 eV, real-space projectors, Gaussian smearing of 0.05 eV, the Γ point, and the Coulomb kernel cut off across the vacuum. The PAW files are O, Hf_sv_GW, H, Zr_sv, C and N_GW. Each energy is the difference of two self-consistent total energies, with and without the hole (ΔSCF). The hole is spherical and has no spin, and the rest of the core is frozen. The runs have no spin. The electron leaves the slab. Our own classical correction turns the thin slab, with a hole in every cell, into a thick solid with one hole. It treats the hole as a charge in a layered dielectric (after Komsa and Pasquarello, Phys. Rev. Lett. 110, 095505, 2013), whose permittivity is the slab's own answer to a field in r²SCAN. With a hole the bands' fillings are held, with few or no empty bands, so VASP's warnings of too few bands and of their order are expected. The energy is minimised until a step gains under 3 meV, or for at most 16 steps (twice, if those still gain over 30), in PBEsol from the ground state's orbitals, and then in each other functional from the last one's. That aims at the state which grows out of the ground state, though where the hole pulls an empty level down, electrons can drift into it. Charges are Bader's, from critic2, and count the hole's own. They're only a rough guide to a shift, since a hole makes its atom's basin swell, and the border between two atoms of one element moves easily. So a species' gain of Bader electrons overstates what the hole draws from the slab, most of all where its atom is bonded to the surface. A bond here is a distance within about 0.4 Å of the sum of two covalent radii.", "scale": "The calculation gives only differences, so each functional is made to match one measured line of each element, which no shift depends on: Zr 3d5/2 at 178.8 eV from the Fermi level in zirconium (as given by the X-Ray Data Booklet), with HSE06 made to match r²SCAN on ZrCl4 gas instead; N 1s at 405.52 eV in NH3 gas (as given by Jana and Herbert, 2023); C 1s at 290.84 eV in CH4 gas (as given by Wang and Chong, 2025); O 1s at 539.9 eV in H2O gas (as given by Ozaki et al., 2016); Hf 4f7/2 at 14.2 eV from the Fermi level in hafnium (as given by the X-Ray Data Booklet), with HSE06 made to match r²SCAN on HfCl4 gas instead. ", "known_errors": "Our lab check was on OH, water and small molecules on oxides, half of them on TiO₂. r²SCAN missed 14 measured shifts between two lines of one element in one sample by 0.30 eV on average, or 11% of their mean size (HSE06 by 0.31 eV and PBEsol by 0.29 eV), and by 1.1 at most, and had the right sign in 14 of the 14 of 0.2 eV or more. It missed 4 distances between lines of unlike elements by 0.34 eV on average, or 0.16% (HSE06 by 0.26 eV and PBEsol by 0.53 eV), and by 0.5 at most. That met our own marks. It had no case like this one, with such a species on this sort of substrate, so these values' errors may be larger. A transition metal's own line in a compound is less sure: r²SCAN missed 6 measured shifts of Ti, Cr, Fe and Co between gases by 0.45 eV on average, or 18% (HSE06 by 0.30 eV). The scale of Zr and Hf is set in a metallic crystal, and carries over to other materials less well. On such scales r²SCAN's binding energies of gases were off from measurements by -0.1 to +0.1 eV for Sn, -1.2 to -0.3 eV for Ti, -1.1 to -0.3 eV for Cr, +0.3 to +0.4 eV for Fe and +0.2 to +0.9 eV for Co (at most 0.3%), and no other element was tested. A distance between such a line and another element's has that error too, and shifts between like compounds should be surer. On the molecules by which we chose the PAW files, r²SCAN's shifts differed on average from those of all-electron PySCF, whose whole core relaxes, by 0.05 eV for Zr (2%; 4 molecules; 0.05 eV in the final-state part alone), 0.04 eV for N (1%; 8 molecules; 0.02 eV in the final-state part alone), 0.05 eV for C (1%; 10 molecules; 0.03 eV in the final-state part alone), 0.03 eV for O (2%; 8 molecules; 0.05 eV in the final-state part alone) and 0.04 eV for Hf (2%; 3 molecules; 0.25 eV in the final-state part alone). In tests on a few insulators and semiconductors, a line moved by 0.03 eV on average and 0.16 at most with the holes twice as far apart, at the same coverage (21 holes, in PBEsol); by 0.03 eV on average and 0.10 at most with a thicker slab (9 holes, in PBEsol); by 0.01 eV on average and 0.08 at most with a finer k-mesh (15 holes, in PBEsol); by 0.03 eV on average and 0.13 at most with a cutoff of 600 eV and exact projectors (9 holes, in r²SCAN). Between our thin slabs of one compound, the distance of the substrate's own lines from each other varies by up to about 0.4 eV (0.7 in SrTiO₃). No shift of a surface species from a free molecule was checked against measurements, and such a one also has the error of the face's vacuum level. The lines are for this coverage, and include the field of the species in the other cells. In three PBEsol tests outside metals, a quarter of the coverage moved a line by 0.14 to 0.37 eV, or 14 to 27% of the species' change to the vacuum level. A line also depends on its structure: bonds 0.02 Å shorter moved one molecule's Hf 4f by 0.22 eV.", "doubts_on_the_structure": ["Each line's atom is described by its bonds in the structure that was used."], "not_calculated": "The lines of 1 further sort of atom in or beside the species.", "substrate": {"about": "Its own lines are of a hole on one atom near the clean slab's middle, which is only 5 Å under its outermost atoms, moved by their initial-state shifts to the mean of that element's atoms there.", "binding_energy_eV": {"Hf 4f7/2": {"r²SCAN": 20.85, "HSE06": 20.83, "PBEsol": 20.5}, "O 1s": {"r²SCAN": 534.74, "HSE06": 534.72, "PBEsol": 534.89}}, "standard_deviation_of_those_atoms'_levels_in_r²SCAN_eV": {"Hf": 0.04, "O": 0.27}, "electronic_permittivity_in_the_slab's_middle_in_r²SCAN": 4.5, "change_of_the_vacuum_level_from_the_clean_face's_in_r²SCAN_eV": -0.45}, "lines": [{"line": "Zr 3d5/2", "atom": "Zr1", "which_is": "Zr in C6H18N3Zr, bonded to 3 N, and to 2 O of the surface", "atoms_like_it_with_itself": 1, "bond_lengths_ang": {"N": [2.06, 2.09, 2.19], "surface O": [2.1, 2.24]}, "height_over_the_clean_face's_outermost_heavy_atom_ang": 0.8, "binding_energy_eV": {"r²SCAN": 185.92, "HSE06": 185.95, "PBEsol": 185.58}, "shifts": [{"from": "free Zr(NMe2)4's Zr bonded to 4 N", "eV": {"r²SCAN": 0.7, "HSE06": 0.73, "PBEsol": 0.65}, "initial-state_part_in_r²SCAN_eV": 1.56, "final-state_part_in_r²SCAN_eV": -0.86}], "in_r²SCAN": {"bader_charge_without_and_with_the_hole_e": [2.46, 2.38], "species'_gain_of_bader_electrons_with_the_hole": 0.31, "correction_for_the_hole's_images_already_included_eV": 2.88}}, {"line": "N 1s", "atom": "N2", "which_is": "N in C6H18N3Zr, bonded to 2 C and Zr, and to Hf of the surface", "atoms_like_it_with_itself": 1, "bond_lengths_ang": {"C": [1.46, 1.48], "Zr": [2.19], "surface Hf": [2.44]}, "height_over_the_clean_face's_outermost_heavy_atom_ang": 0.5, "binding_energy_eV": {"r²SCAN": 403.08, "HSE06": 403.18, "PBEsol": 403.22}, "shifts": [{"from": "free Zr(NMe2)4's N bonded to 2 C and Zr", "eV": {"r²SCAN": 0.24, "HSE06": 0.3, "PBEsol": 0.2}, "initial-state_part_in_r²SCAN_eV": 1.3, "final-state_part_in_r²SCAN_eV": -1.06}], "in_r²SCAN": {"bader_charge_without_and_with_the_hole_e": [-1.3, -1.22], "species'_gain_of_bader_electrons_with_the_hole": 0.2, "correction_for_the_hole's_images_already_included_eV": 2.79}}, {"line": "C 1s", "atom": "C3", "which_is": "C in C6H18N3Zr, bonded to 3 H and N", "atoms_like_it_with_itself": 6, "bond_lengths_ang": {"H": [1.09, 1.1, 1.1], "N": [1.45]}, "height_over_the_clean_face's_outermost_heavy_atom_ang": 2.7, "binding_energy_eV": {"r²SCAN": 290.45, "HSE06": 290.48, "PBEsol": 290.43}, "shifts": [{"from": "free Zr(NMe2)4's C bonded to 3 H and N (the mean of 8 such atoms, at 290.89 eV in r²SCAN, which lie from 290.81 to 290.98)", "eV": {"r²SCAN": -0.44, "HSE06": -0.43, "PBEsol": -0.44}, "initial-state_part_in_r²SCAN_eV": 0.44, "final-state_part_in_r²SCAN_eV": -0.88}], "in_r²SCAN": {"bader_charge_without_and_with_the_hole_e": [0.37, -0.75], "species'_gain_of_bader_electrons_with_the_hole": 0.12, "range_of_the_like_atoms'_initial-state_shifts_from_this_one_eV": [-0.32, 0.21], "correction_for_the_hole's_images_already_included_eV": 3.05}}, {"line": "N 1s", "atom": "N4", "which_is": "N in C6H18N3Zr, bonded to 2 C and Zr", "atoms_like_it_with_itself": 2, "bond_lengths_ang": {"C": [1.45, 1.45], "Zr": [2.09]}, "height_over_the_clean_face's_outermost_heavy_atom_ang": 2.6, "binding_energy_eV": {"r²SCAN": 402.51, "HSE06": 402.56, "PBEsol": 402.68}, "shifts": [{"from": "free Zr(NMe2)4's N bonded to 2 C and Zr", "eV": {"r²SCAN": -0.34, "HSE06": -0.31, "PBEsol": -0.33}, "initial-state_part_in_r²SCAN_eV": 0.57, "final-state_part_in_r²SCAN_eV": -0.91}], "in_r²SCAN": {"bader_charge_without_and_with_the_hole_e": [-1.29, -1.21], "species'_gain_of_bader_electrons_with_the_hole": 0.17, "range_of_the_like_atoms'_initial-state_shifts_from_this_one_eV": [0.0, 0.33], "correction_for_the_hole's_images_already_included_eV": 3.02}}, {"line": "O 1s", "atom": "O5", "which_is": "surface O bonded to H and Hf, and to Zr of the species", "atoms_like_it_with_itself": 1, "bond_lengths_ang": {"H": [0.96], "Hf": [2.16], "species Zr": [2.1]}, "height_over_the_clean_face's_outermost_heavy_atom_ang": -0.1, "binding_energy_eV": {"r²SCAN": 536.52, "HSE06": 536.53, "PBEsol": 536.51}, "shifts": [{"from": "the substrate's own line", "eV": {"r²SCAN": 1.78, "HSE06": 1.81, "PBEsol": 1.62}, "initial-state_part_in_r²SCAN_eV": 0.83, "final-state_part_in_r²SCAN_eV": 0.95}], "in_r²SCAN": {"bader_charge_without_and_with_the_hole_e": [-1.33, null], "correction_for_the_hole's_images_already_included_eV": 2.71}}, {"line": "Hf 4f7/2", "atom": "Hf6", "which_is": "surface Hf bonded to 6 O, and to N of the species", "atoms_like_it_with_itself": 1, "bond_lengths_ang": {"O": [2.03, 2.08, 2.15, 2.16, 2.24, 2.31], "species N": [2.44]}, "height_over_the_clean_face's_outermost_heavy_atom_ang": -1.9, "binding_energy_eV": {"r²SCAN": 21.12, "HSE06": 21.14, "PBEsol": 20.74}, "shifts": [{"from": "the substrate's own line", "eV": {"r²SCAN": 0.27, "HSE06": 0.31, "PBEsol": 0.24}, "initial-state_part_in_r²SCAN_eV": 0.3, "final-state_part_in_r²SCAN_eV": -0.03}], "in_r²SCAN": {"bader_charge_without_and_with_the_hole_e": [2.63, 2.74], "correction_for_the_hole's_images_already_included_eV": 2.55}}, {"line": "O 1s", "atom": "O7", "which_is": "surface O bonded to 3 Hf, and to Zr of the species", "atoms_like_it_with_itself": 1, "bond_lengths_ang": {"Hf": [2.11, 2.31, 2.57], "species Zr": [2.24]}, "height_over_the_clean_face's_outermost_heavy_atom_ang": -1.4, "binding_energy_eV": {"r²SCAN": 534.72, "HSE06": 534.73, "PBEsol": 534.83}, "shifts": [{"from": "the substrate's own line", "eV": {"r²SCAN": -0.02, "HSE06": 0.01, "PBEsol": -0.06}, "initial-state_part_in_r²SCAN_eV": 0.16, "final-state_part_in_r²SCAN_eV": -0.18}], "in_r²SCAN": {"bader_charge_without_and_with_the_hole_e": [-1.37, -0.83], "correction_for_the_hole's_images_already_included_eV": 2.6}}, {"line": "O 1s", "atom": "O8", "which_is": "surface O bonded to H and 2 Hf", "atoms_like_it_with_itself": 1, "bond_lengths_ang": {"H": [0.96], "Hf": [2.18, 2.39]}, "height_over_the_clean_face's_outermost_heavy_atom_ang": -0.6, "binding_energy_eV": {"r²SCAN": 535.83, "HSE06": 535.82, "PBEsol": 535.85}, "shifts": [{"from": "the substrate's own line", "eV": {"r²SCAN": 1.09, "HSE06": 1.1, "PBEsol": 0.96}, "initial-state_part_in_r²SCAN_eV": 0.32, "final-state_part_in_r²SCAN_eV": 0.77}], "in_r²SCAN": {"bader_charge_without_and_with_the_hole_e": [-1.31, -0.84], "correction_for_the_hole's_images_already_included_eV": 2.59}}], "agreement_of_the_functionals": {"shifts_whose_sign_they_agree_on": 7, "shifts_whose_sign_they_disagree_on": 0, "other_shifts_within_0.1_eV_of_zero_in_one_or_more": 1, "their_mean_span": "0.08 eV, or 14% of the shifts' mean size"}, "clean_face's_top_atoms'_binding_energies_in_r²SCAN_eV": ["O bonded to 2 H and Hf, 0.0 Å deep: 537.98", "Hf bonded to 6 O, 2.1 Å deep: 21.13", "O bonded to H and Hf, 0.3 Å deep: 535.97", "O bonded to H and 2 Hf, 1.0 Å deep: 536.33", "Hf bonded to 7 O, 2.6 Å deep: 21.05", "O bonded to 3 Hf, 1.7 Å deep: 534.41", "O bonded to 4 Hf, 3.0 Å deep: 535.10", "O bonded to 3 Hf, 2.3 Å deep: 534.28"], "structure": {"about": "In Å, with z along the outward normal. The atoms with lines are numbered, and the rest of the species and the slab's nearest atoms follow.", "cell_ang": [[11.87, 0.0, 0.0], [-4.945, 11.033, 0.0], [0.0, 0.0, 26.0]], "atoms": ["Zr1 0.00 0.00 0.00", "N2 -1.55 -1.52 -0.25", "C3 -1.66 1.75 1.94", "N4 -0.51 0.87 1.82", "O5 -0.47 1.88 -0.82", "Hf6 -1.12 -1.80 -2.64", "O7 0.48 -0.20 -2.18", "O8 3.09 1.50 -1.40", "C 0.29 0.98 3.03", "H -1.36 2.80 2.08", "H -2.29 1.71 1.05", "H -2.29 1.48 2.80", "H 1.23 0.45 2.92", "H -0.24 0.57 3.91", "H 0.52 2.03 3.25", "C -2.86 -0.93 0.07", "C -1.42 -2.75 0.55", "H -2.95 0.07 -0.33", "H -3.01 -0.90 1.16", "H -3.68 -1.52 -0.36", "H -0.42 -3.16 0.47", "H -1.63 -2.55 1.60", "H -2.11 -3.52 0.20", "C 2.96 -1.30 0.30", "N 1.57 -1.14 0.69", "C 1.33 -1.89 1.92", "H 3.20 -0.70 -0.57", "H 3.64 -0.98 1.10", "H 3.18 -2.35 0.08", "H 0.33 -1.72 2.31", "H 1.46 -2.97 1.75", "H 2.05 -1.60 2.70", "H 2.67 2.29 -1.04", "H -0.27 2.77 -0.51", "H -3.68 -3.80 -0.58", "O -0.03 -2.46 -4.21", "H -0.42 -4.73 -0.86", "O -2.07 -3.65 -2.46", "Hf 2.26 0.43 -3.11", "O -2.83 -1.70 -3.94", "Hf -0.95 1.80 -2.93", "O -2.08 0.12 -2.43", "H 1.05 -2.40 -1.00", "O 0.57 -2.90 -1.69", "O 4.29 -0.09 -2.67", "H -5.67 -2.74 -0.78", "Hf 5.06 1.92 -2.69", "H -6.02 -1.21 -0.72", "O -6.43 -2.08 -0.79", "O -4.46 -3.76 -1.14", "H 7.32 1.81 -1.29", "O -0.85 -5.60 -0.83", "O 4.04 3.82 -2.29", "O 1.06 2.21 -3.20", "O 6.83 1.07 -1.69", "O -1.43 3.77 -2.48"]}, "run_times": ["the ground state of a slab in VASP, in PBEsol and then r²SCAN and then HSE06, with its answer to a field (171 atoms): 4,203 s on 16 vCPUs (AMD EPYC).", "a core hole of a slab in VASP, in PBEsol and then r²SCAN and then HSE06, 8 runs (171 atoms): 2,501 to 4,451 s each on 16 vCPUs (AMD EPYC, Intel Xeon)."]}